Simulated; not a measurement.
{"step": "the O vacancy + H₂ → 2 H on its cations", "site": "a vacancy of O", "place": "6.4 Å into the amorphous InGaZnO₄ from interface 1, amorphous InGaZnO₄ under amorphous SiO₂", "stack": "amorphous SiO₂ on amorphous InGaZnO₄", "series": ["the reactions of one O vacancy (at O231, a vacancy of O) in a stack of amorphous SiO₂ on amorphous InGaZnO₄, by the reagent", "the step the O vacancy + H₂ → 2 H on its cations, at the O vacancy of amorphous InGaZnO₄ in a stack of amorphous SiO₂ on amorphous InGaZnO₄, by its depth at interface 1, amorphous InGaZnO₄ under amorphous SiO₂"], "model": "The clean cell has 245 atoms and is 11.0 × 11.0 Å in the plane. It repeats 14 Å of amorphous InGaZnO₄ and 12 Å of amorphous SiO₂, with no vacuum. The periodic stack has 14 Å of amorphous InGaZnO₄ and 12 Å of amorphous SiO₂, with two abrupt interfaces and no hydrogen. Both glasses were melted and quenched together, with walls to keep their cations from mixing, on the learned potential NEP89, and then annealed on the learned potential PET-MAD, while a restraint kept the layers from polarising along the normal. This one was chosen from 8 that r²SCAN relaxed, by their energies, gaps, built-in fields and odd coordinations. r²SCAN aged it by keeping whichever of 644 local disturbances lowered it, and relaxed its atoms and its period at a fixed area. The disorder of so small a cell leaves a built-in field of about 0.6 V/nm in the amorphous SiO₂, in r²SCAN. It is one model of many possible local structures.", "method": "Plane-wave PAW DFT in our DFT code, with waves that fade out about a cutoff of 510 eV and end at 561, the one k-point (¼, ¼, ¼) and 0.01 eV of Gaussian smearing. A model of springs sketched routes for this step, with its possible partners and the sides from which they meet. A learned potential followed those, and proposed 3 routes. The meta-GGA r²SCAN took a single point at each one's top, and relaxed the ends of each, with all atoms free in a fixed lattice. It ran a climbing-image nudged elastic band of five inner images on 1 of them. The screened hybrid HSE06 then relaxed that route's ends and band again. The values in the double range-separated hybrid HISS are single points on HSE06's structures. The values in r²SCAN+rVV10 and the GGA RPBE are single points on r²SCAN's structures. The periodic images of each stage's fitted dipole are removed by this study's own model of layered dielectrics. Every functional's start, top and end were solved with a search for lower electronic states. This is one step at one site of one model, and another mechanism can be lower. The energies have no vibrations, tunnelling or temperature.", "known_errors": "Against 10 measured activation energies of H₂'s reaction with dangling bonds and of the H's loss, with zero-point terms, HSE06 was 0.35 eV off on average (16% of their size). That missed our marks, but beat predicting no change between like cases. The others' mean misses were: HISS 0.36 eV (17%), r²SCAN 0.39 eV (18%). At the Si and Ge of a channel, its barriers counted from H₂ in the gas were on average 0.33 eV too low (21%), and its energies to free an H atom 0.48 eV too high (18%). Some of the measured barriers count from H₂ dissolved in the oxide, which could move that first error by 0.1 eV (6%) either way. Those are all in Si, SiGe, SiC or SiO₂, and no other material's, passivant's or step's energy was checked. In 162 cases drawn at random, a wider search from another seed found a top over 0.1 eV lower in r²SCAN for 11, by up to 1.05 eV (65% of its barrier). In 124 cases, VASP's r²SCAN barrier on the same structures differed by 0.01 eV on average (0.9%). A site alone was relaxed once from the clean stack's structure, with no search for lower forms. ", "notes": ["In r²SCAN an atom over 5 Å away moves by over 0.4 Å between the ends, so the energies may include a change in the stack itself.", "In r²SCAN another route's start, with the reactants placed otherwise, lies 0.49 eV under this one's, so the barrier from there is that much higher."], "conventions": "The reaction energy is the end's less the start's. Each is this route's own local minimum, with the reactants or the products side by side, and their lowest form can lie well under it. Atoms keep their numbers in the clean stack, but for added ones and the site's own H, which follow those, and z runs across the layers. Each near atom is given in one periodic image, so a bond may cross the cell's edge. An IAO charge is an atom's charge in our DFT code's intrinsic atomic orbitals.", "bonds_in_HSE06": {"broken": ["In27–Zn48", "H246–H247"], "formed": ["Ga16–H247", "In27–H246", "Zn48–H246", "Zn60–O62"]}, "barrier_eV": {"HSE06": 0.21, "HISS": 0.25, "r²SCAN": 0.09, "r²SCAN+rVV10": 0.07, "RPBE": 0.22}, "reverse_barrier_eV": {"HSE06": 1.32, "HISS": 1.56, "r²SCAN": 1.26, "r²SCAN+rVV10": 1.26, "RPBE": 0.95}, "reaction_energy_eV": {"HSE06": -1.12, "HISS": -1.3, "r²SCAN": -1.16, "r²SCAN+rVV10": -1.19, "RPBE": -0.73}, "eV over the neutral site alone and H₂ in the gas": {"start": {"HSE06": 1.38, "HISS": 1.35, "r²SCAN": 1.33, "r²SCAN+rVV10": 1.23, "RPBE": 1.68}, "top": {"HSE06": 1.59, "HISS": 1.6, "r²SCAN": 1.43, "r²SCAN+rVV10": 1.3, "RPBE": 1.9}, "end": {"HSE06": 0.27, "HISS": 0.05, "r²SCAN": 0.17, "r²SCAN+rVV10": 0.03, "RPBE": 0.95}}, "agreement_of_the_functionals": {"spread_of_the_barrier": "0.18 eV, or 86% of HSE06's barrier", "all_give_the_reaction_energy_one_sign": true}, "paths": {"HSE06": {"distance_along_it_angstrom": [0.0, 0.7, 1.39, 2.09, 2.72, 3.33, 3.94], "uncorrected_energy_eV": [0.0, 0.03, 0.12, 0.21, -0.48, -1.0, -1.12], "lengths_angstrom": {"Ga16–H247": [2.26, 2.16, 1.98, 1.74, 1.57, 1.58, 1.58], "In27–Zn48": [2.75, 2.76, 2.77, 2.86, 3.05, 3.24, 3.29], "In27–H246": [2.67, 2.59, 2.47, 2.18, 1.83, 1.81, 1.88], "Zn48–H246": [2.46, 2.37, 2.25, 2.05, 1.81, 1.74, 1.75], "Zn60–O62": [2.67, 2.52, 2.36, 2.25, 2.21, 2.18, 2.16], "H246–H247": [0.76, 0.76, 0.78, 0.9, 1.53, 2.0, 2.2]}}, "r²SCAN": {"distance_along_it_angstrom": [0.0, 0.8, 1.55, 2.16, 2.86, 3.53, 4.14], "uncorrected_energy_eV": [0.0, 0.03, 0.07, 0.09, -0.56, -1.08, -1.16], "lengths_angstrom": {"Ga16–H247": [2.25, 2.07, 1.95, 1.75, 1.57, 1.57, 1.57], "In27–Zn48": [2.74, 2.75, 2.77, 2.83, 3.04, 3.24, 3.28], "In27–H246": [2.61, 2.52, 2.44, 2.2, 1.84, 1.84, 1.88], "Zn48–H246": [2.39, 2.28, 2.21, 2.04, 1.77, 1.71, 1.72], "Zn60–O62": [2.48, 2.33, 2.23, 2.18, 2.15, 2.13, 2.12], "H246–H247": [0.76, 0.77, 0.79, 0.88, 1.55, 2.06, 2.21]}}}, "hydrogen's_vibrations_in_r²SCAN": {"moving_atoms_with_all_others_held": ["H246", "H247"], "harmonic_modes_per_cm": {"start": [326, 524, 568, 671, 832, 4065], "top": [223, 439, 901, 981, 1311, 2263], "end": [628, 709, 867, 968, 1482, 1834], "H₂ in the gas": [4437]}, "note": "The top's unstable mode needs atoms that are held here, so it isn't among these, and the top's zero-point term keeps a mode too many.", "zero_point_energy_to_add_eV": {"barrier": {"H": -0.054, "D": -0.038}, "top_over_H₂_in_the_gas": {"H": 0.1, "D": 0.07}, "reverse_barrier": {"H": -0.023, "D": -0.016}, "reaction_energy": {"H": -0.031, "D": -0.022}}}, "rates": {"about": "Estimates as (kT/h) exp(−barrier/kT), with any zero-point term above, and with no entropy or tunnelling. They are for atoms that already lie as at that end, so the supply of a reactant isn't in them. A barrier under 0.15 eV has none, nor has a path with no top between its ends, or an end that is held or that lies over a dip. The isotope ratio is from the harmonic partition functions of the modes above. An error of 0.1 eV is a factor of 18 at 125 °C, and of 6 at 400 °C.", "forward at 125 °C": {"log10_per_second": {"HSE06": 10.9, "HISS": 10.4, "RPBE": 10.8}, "spread_in_decades": 0.5, "rate_over_that_with_D_for_every_moving_H": 1.7}, "forward at 400 °C": {"log10_per_second": {"HSE06": 12.0, "HISS": 11.7, "RPBE": 11.9}, "spread_in_decades": 0.3, "rate_over_that_with_D_for_every_moving_H": 1.5}, "reverse at 125 °C": {"log10_per_second": {"HSE06": -3.5, "HISS": -6.5, "r²SCAN": -2.7, "r²SCAN+rVV10": -2.7, "RPBE": 1.2}, "spread_in_decades": 7.7, "rate_over_that_with_D_for_every_moving_H": 1.0}, "reverse at 400 °C": {"log10_per_second": {"HSE06": 3.4, "HISS": 1.6, "r²SCAN": 3.9, "r²SCAN+rVV10": 3.9, "RPBE": 6.2}, "spread_in_decades": 4.6, "rate_over_that_with_D_for_every_moving_H": 1.0}}, "electrons_in_HSE06": {"gap of amorphous InGaZnO₄, eV": 2.62, "start": {"iao_charges": {"H246": 0.01, "H247": -0.01, "Ga16": 0.99, "Zn48": 1.33, "In27": 0.51}, "localised orbitals over the valence edge of amorphous InGaZnO₄": [{"eV": 1.81, "spin": "both", "filling": 1.0, "largest_shares": {"In27": 0.22, "Zn48": 0.2, "H246": 0.06, "O221": 0.06}}]}, "top": {"iao_charges": {"H246": 0.01, "H247": -0.11, "Ga16": 0.94, "Zn48": 1.39, "In27": 0.6}, "localised orbitals over the valence edge of amorphous InGaZnO₄": [{"eV": 1.9, "spin": "both", "filling": 1.0, "largest_shares": {"In27": 0.17, "H246": 0.15, "Zn48": 0.12, "H247": 0.12}}]}, "end": {"iao_charges": {"H246": -0.35, "H247": -0.23, "Ga16": 0.79, "Zn48": 1.49, "In27": 1.05}, "localised orbitals over the valence edge of amorphous InGaZnO₄": [{"eV": 0.29, "spin": "both", "filling": 1.0, "largest_shares": {"H247": 0.24, "H246": 0.15, "O225": 0.08, "O62": 0.06}}]}}, "ends_in_HSE06": {"start": [{"atom": "H246", "bonds_angstrom": {"H247": 0.756}}, {"atom": "H247", "bonds_angstrom": {"H246": 0.756}}, {"atom": "Ga16", "bonds_angstrom": {"O62": 1.779, "O214": 1.799, "O128": 1.805}, "bond_angles_degrees": [108.1, 113.5, 137.7]}, {"atom": "Zn48", "bonds_angstrom": {"O125": 1.972, "O78": 1.978, "O214": 2.134, "In27": 2.752}, "bond_angles_degrees": [93.6, 97.5, 104.1, 108.4, 112.8, 132.0]}, {"atom": "In27", "bonds_angstrom": {"O89": 2.233, "O192": 2.299, "O221": 2.314, "O121": 2.35, "O232": 2.378, "Zn48": 2.752}}], "end": [{"atom": "H246", "bonds_angstrom": {"Zn48": 1.748, "In27": 1.877}, "bond_angles_degrees": [130.3]}, {"atom": "H247", "bonds_angstrom": {"Ga16": 1.581}}, {"atom": "Ga16", "bonds_angstrom": {"H247": 1.581, "O62": 1.876, "O128": 1.903, "O214": 1.915}, "bond_angles_degrees": [91.0, 96.0, 104.6, 104.9, 123.4, 141.0]}, {"atom": "Zn48", "bonds_angstrom": {"H246": 1.748, "O78": 1.937, "O125": 1.944, "O214": 1.985}, "bond_angles_degrees": [101.2, 102.4, 103.6, 105.0, 112.9, 129.2]}, {"atom": "In27", "bonds_angstrom": {"H246": 1.877, "O89": 2.139, "O192": 2.194, "O232": 2.198, "O221": 2.209, "O121": 2.267}}]}, "near_atoms_in_HSE06_angstrom": {"start": {"H247": [0.34, -0.63, -0.51], "H246": [0.23, 0.1, -0.35], "Ga16": [-0.1, -1.07, 1.66], "O225": [-1.44, 1.29, -1.18], "O62": [-1.44, -1.64, 0.64], "O68": [1.01, -2.52, -0.7], "Zn47": [-0.09, 0.83, -2.56], "Zn45": [-2.49, -0.23, -0.42], "Zn48": [2.15, 0.65, 1.09], "Zn60": [-0.64, -2.15, -1.85], "O214": [1.68, -1.31, 1.77], "O98": [0.7, -0.92, -2.85], "In27": [0.57, 2.7, 0.16], "O128": [-0.64, -0.18, 3.14], "In38": [2.46, -1.31, -1.65], "O125": [3.02, 0.36, -0.65], "O232": [1.06, 2.32, -2.14], "O121": [-1.41, 3.32, 1.27], "Ga7": [2.58, -2.83, 1.12], "Zn54": [-2.32, -2.99, 1.74], "In33": [3.13, 2.15, -1.74], "Ga9": [-0.8, 3.07, 3.06], "O192": [2.73, 3.45, -0.09], "O221": [0.99, 3.85, 2.12], "O78": [3.7, 1.44, 2.03], "O89": [-0.15, 4.62, -0.74], "Zn58": [2.88, 3.22, 1.96], "O114": [5.12, -0.9, 1.77], "Zn50": [4.35, 0.2, 3.58]}, "top, those over 0.1 Å from the start": {"H247": [0.0, 0.0, 0.0], "H246": [0.42, 0.7, 0.38], "Ga16": [-0.05, -1.15, 1.31], "O62": [-1.54, -1.77, 0.44], "O68": [1.0, -2.4, -0.43], "Zn45": [-2.59, -0.23, -0.49], "Zn48": [2.31, 0.69, 1.18], "Zn60": [-0.73, -2.07, -1.64], "O214": [1.73, -1.2, 1.83], "O98": [0.65, -0.9, -2.71], "In27": [0.72, 2.85, 0.17], "O128": [-0.61, -0.29, 2.88], "In38": [2.42, -1.24, -1.55], "Ga7": [2.61, -2.74, 1.18], "O192": [2.83, 3.52, -0.09], "O221": [1.12, 3.87, 2.1], "O78": [3.82, 1.54, 2.07], "Zn58": [3.02, 3.32, 1.96]}, "end, those over 0.1 Å from the start": {"H247": [0.3, 0.05, -0.11], "H246": [1.1, 1.55, 1.28], "Ga16": [0.0, -0.87, 1.14], "O225": [-1.57, 1.36, -1.15], "O62": [-1.5, -1.72, 0.4], "O68": [1.06, -2.45, -0.46], "Zn47": [-0.15, 0.83, -2.37], "Zn45": [-2.58, -0.22, -0.5], "Zn48": [2.48, 0.47, 1.27], "Zn60": [-0.74, -2.07, -1.59], "O214": [1.72, -1.26, 1.88], "O98": [0.64, -0.9, -2.7], "In27": [0.65, 2.96, 0.12], "O128": [-0.6, -0.19, 2.81], "In38": [2.4, -1.22, -1.54], "O125": [3.07, 0.43, -0.58], "O232": [1.04, 2.36, -1.96], "O121": [-1.29, 3.31, 1.23], "Zn54": [-2.21, -2.95, 1.71], "O221": [1.1, 3.88, 2.08], "O78": [3.86, 1.55, 2.09], "O89": [-0.15, 4.73, -0.77], "Zn58": [2.98, 3.28, 2.0], "Zn50": [4.46, 0.2, 3.62]}}, "run_times": ["r²SCAN relaxation in our DFT code (245 atoms): 102 s on 16 vCPUs (AMD EPYC).", "r²SCAN single point with a search for lower states in our DFT code, 5 runs (244 to 246 atoms): 126 to 176 s each on 16 vCPUs (AMD EPYC).", "sketches of the reaction's routes from a model of springs: 5 s on 2 vCPUs (AMD EPYC).", "searches for saddles and their ends with a learned potential, and not DFT (246 atoms): 75 s on one shared H100.", "r²SCAN single point in our DFT code, 3 runs (246 atoms): 49 to 60 s each on 16 vCPUs (AMD EPYC).", "r²SCAN relaxation of a reaction's end in our DFT code, 7 runs (244 to 246 atoms): 118 to 195 s each on 16 vCPUs (AMD EPYC).", "r²SCAN elastic band in our DFT code (246 atoms): 816 s on 16 vCPUs (AMD EPYC).", "HSE06 relaxation in our DFT code (245 atoms): 22 s on one H200.", "HSE06 single point with a search for lower states in our DFT code, 3 runs (244 to 246 atoms): 32 to 41 s each on one H200.", "HSE06 relaxation of a reaction's end in our DFT code, 3 runs (244 to 246 atoms): 21 to 22 s each on one H200.", "HSE06 elastic band in our DFT code (246 atoms): 98 s on one H200.", "HSE06 single point with a search for lower states in our DFT code, 2 runs (246 atoms): 39 to 40 s each on one H100.", "HISS single point with a search for lower states in our DFT code, 5 runs (244 to 246 atoms): 47 to 61 s each on one H200.", "RPBE single point with a search for lower states in our DFT code, 5 runs (244 to 246 atoms): 87 to 121 s each on 16 vCPUs (AMD EPYC).", "r²SCAN+rVV10 single point with a search for lower states in our DFT code, 5 runs (244 to 246 atoms): 108 to 296 s each on 16 vCPUs (AMD EPYC, Intel Xeon).", "r²SCAN displacements of hydrogen in our DFT code, 3 runs (246 atoms): 350 to 402 s each on 16 vCPUs (AMD EPYC)."]}